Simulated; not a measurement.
{"formula": "Ba2SrS3", "space_group": "P-3m1", "property": "spin–orbit splittings at the band edges", "method": {"name": "r²SCAN with spin–orbit coupling", "program": "dft", "known_error": "In our tests on 11 semiconductors with no atom heavier than tellurium, r²SCAN's split-off energies were typically 5% under the measured ones (in Carrier and Wei, arXiv:cond-mat/0403409), while its gaps are usually too narrow, and its spin splittings have had only one test against measurement (Sakano et al., arXiv:1205.3005)."}, "notes": ["The bands, and so the gap, were made self-consistent with spin–orbit coupling, with no atom moved.", "The crystal has an inversion, which with time reversal keeps every level twofold, so no band's spins are split.", "The remaining notes are on the crystal's structure and ground state.", "The gap in r²SCAN+rVV10 is typically 20 to 30% too narrow, by our tests."], "values": {"r²SCAN_gap_without_the_coupling_eV": 2.59, "r²SCAN_gap_with_the_coupling_eV": 2.56, "valence_top_at": "Γ", "conduction_bottom_at": "M", "valence_split_off_energy_eV": 0.12, "valence_spin_splitting_meV": 0, "valence_spin_splitting_coefficient_α_eV_Å": 0, "conduction_spin_splitting_meV": 0, "conduction_spin_splitting_coefficient_α_eV_Å": 0}, "structure": {"cell": {"a": 4.427, "c": 10.878}, "sites": [["Ba", "2d", "1/3", "2/3", 0.3271], ["Sr", "1a", 0, 0, 0], ["S", "1b", 0, 0, 0.5], ["S", "2d", "1/3", "2/3", 0.8457]], "relaxed_in": "r²SCAN+rVV10", "starting_structure": "a calculated one from the Open Quantum Materials Database"}, "ground_state": {"method": "r²SCAN+rVV10", "program": "dft", "energy_above_hull_meV_per_atom": 12, "magnetic_order": "none"}, "notes_on_the_results": {"notes": ["Without the coupling, the valence edge at Γ has three levels within 22 meV. With it, the second pair of levels there lies 17 meV lower than the first, and the third 135 meV lower. That fits one threefold level which the crystal field has split, with a split-off energy of 125 meV, though the levels' orbitals weren't examined.", "Without the coupling, the conduction edge isn't a threefold level that lies clear of the other bands, so it gets no split-off energy."]}, "run_times": {"this_property": ["r²SCAN single point, 2 runs (6 atoms): 6 s (75 k-points) and 10 s (243 k-points) on 4 vCPUs (AMD EPYC).", "r²SCAN single point with band energies, 2 runs (6 atoms, 75 k-points): 6 s (bands at 11 k-points) and 12 s (bands at 58 k-points) on 4 vCPUs (AMD EPYC).", "r²SCAN+SOC single point with band energies (6 atoms, 75 k-points, with a search for the band edges over many further k-points): 6 s on 16 vCPUs (AMD EPYC).", "Together these used 3.9 vCPU-minutes."]}}